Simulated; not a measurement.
{"formula": "HgS", "space_group": "F-43m", "property": "point defect", "of": {"defect": "Cr on Hg's site"}, "method": {"name": "r²SCAN+rVV10 supercell at one k-point, searched from several starting structures in PBEsol, corrected for its size, and set against HSE06's band edges", "program": "VASP 6.6.1, with our DFT code for the band edges and the permittivity, and pydefect 0.10.1 for the correction", "known_error": "Twenty-nine levels of Ti to Cu, nearly all in tetrahedral semiconductors, were 0.2 eV from measured ones on average, but both in gaps of over 3.5 eV were 0.8 too high; formation energies were 0.5 eV off for Schottky and Frenkel pairs, nearly all in halides, and a like calculation of neutral oxygen vacancies was 0.8 eV off; those tests had no host whose gap r²SCAN closes."}, "notes": ["The remaining notes are on the crystal's structure and ground state.", "A real form can lie above another if it is made at high pressure or temperature. DFT can also misrank two forms, as r²SCAN puts rutile above anatase, and hcp Co above bcc."], "caution": "Some of these results are doubtful; see the notes after them.", "values": {"host_band_gap_eV": 0.39, "stable_charges": [2, 1, 0], "further_charges_may_be_stable": true, "transition_levels": [{"charges": "+2/+1", "above_valence_band_eV": 0.25, "below_conduction_band_eV": 0.14}, {"charges": "+1/0", "above_valence_band_eV": null, "below_conduction_band_eV": null}], "formation_energy_with_fermi_level_at_valence_band_top_eV": {"+4": 1.11, "+3": 0.69, "+2": 0.44, "+1": 0.69, "0": null}, "formation_energy_with_fermi_level_in_mid_gap_eV": 0.84, "growth_for_these_energies": {"favours_the_defect": "most", "chemical_potentials_from_elements_at_0_K_eV": {"Cr": -2.22, "Hg": 0.0}, "in_equilibrium_with": ["elemental Hg", "solid HgCr₂S₄ from the Materials Project"]}, "unpaired_electrons": {"+2": 2, "+1": 3}}, "structure": {"cell": {"a": 5.895}, "sites": [["Hg", "4a", 0, 0, 0], ["S", "4c", 0.25, 0.25, 0.25]], "relaxed_in": "r²SCAN+rVV10", "starting_structure": "a measured one from the Crystallography Open Database"}, "ground_state": {"method": "r²SCAN+rVV10", "program": "our DFT code", "energy_above_hull_meV_per_atom": 42, "magnetic_order": "none"}, "notes_on_the_results": {"notes": ["Charges from +4 to −2 were calculated, in a supercell of 54 atoms whose images lie 12.5 Å apart. There, at one mean-value k-point, away from Γ, VASP relaxed 38 defect structures with PBEsol, and then, with r²SCAN+rVV10, the best at each charge that the defect held. A relaxation stops, often at its first step in the second functional, once it is predicted to gain under 4 meV more in the first or 8 meV in the second, and that gain is counted. One that runs out of steps may have up to 50 meV left. The size correction (after Kumagai and Oba) uses a static permittivity of 18.9, from our DFT code's perturbation theory with r²SCAN. That functional gives this crystal next to no gap, so the permittivity is a rough one, from a coarse k-mesh that avoids the points of high symmetry, and with the response to a field in HSE06.", "Aligned by the mean electrostatic potential, HSE06's valence-band top lies 0.32 eV below r²SCAN+rVV10's, and its conduction-band bottom 0.07 eV above r²SCAN+rVV10's, whose gap is 0.00 eV with the supercell's settings. Since its bands meet or nearly do, r²SCAN+rVV10's edges needn't be the same states as HSE06's, so whatever rests on them is rough. Spin–orbit coupling is left out, and may narrow that gap by up to a few tenths of an eV. Unless it is said below, a deep level stays put while those edges move, so its depth changes by that edge's shift.", "The level (+1/0) isn't given: a further electron may well be held like the one before it, but this method can't show how deeply. It isn't known whether the defect can turn negative.", "At a charge of +2, with two unpaired electrons and 84% of the atoms' spin on one Cr, it has 4 S at 2.22 to 2.25 Å, where Hg had 4 S at 2.55 Å. At a charge of +1, with three unpaired electrons and 87% of the atoms' spin on one Cr, it has 4 S at 2.31 Å, where Hg had 4 S at 2.55 Å.", "Where Cr has a partly filled d or f shell, its levels are less sure, since r²SCAN misplaces such a shell. That near the valence-band top, and at so high a charge, (+2/+1) may not lie in the gap at all, given the error of the correction for the cell's size.", "These further numbers aren't settled. By r²SCAN+rVV10's own states, at +4, +3, +2, +1, 0, −1 and −2, (+1/0) lies 0.38 eV inside the conduction band.", "These numbers aren't settled, and are only for information. With the Fermi level at the valence-band top, the formation energy came out at 1.08 eV or less at a charge of 0. A bound isn't a run's energy, but that of the next charge with a weakly bound carrier added.", "With the Fermi level at the valence-band top, the formation energy is 2.93 eV at a charge of −1 and 5.90 eV at −2. By these runs those charges are never stable, and in a larger cell the defect may not keep them.", "At a charge of +4 and +3, where it isn't stable, the last carriers may be the band's own, which only so small a cell holds near the defect. The level (+2/+1) lies inside r²SCAN's own valence band, and would leave the gap if it moved with that edge to HSE06's. Places off the site weren't searched at a charge of +4, and so small an ion may lie lower at one. Only the nearest neighbours are listed, so longer bonds may be left out.", "The remaining notes are on the crystal's structure and ground state.", "The crystal lies 42 meV per atom above another structure of this formula, a measured one (COD 9012082) in space group P3_221.", "The ground state's bands, in r²SCAN+rVV10, touch or overlap only slightly, and that functional can close a real gap."]}, "run_times": {"this_property": ["Our DFT code, r²SCAN single point, 2 runs (2 atoms): 3 s (6×6×6 k-mesh) and 6 s (16×16×16 k-mesh) on 4 vCPUs (AMD EPYC).", "Our DFT code, r²SCAN single point with band energies, 4 runs (2 atoms): from 3 s (1,024 k-points, bands at 2 k-points) to 8 s (1,024 k-points, bands at 413 k-points) on 4 vCPUs (AMD EPYC), summing to 21 s.", "Our DFT code, HSE06 single point (2 atoms, 7×7×7 k-mesh): 6 s on 16 vCPUs (AMD EPYC).", "Our DFT code, HSE06 single point with band energies, 2 runs (2 atoms, 7×7×7 k-mesh, bands at 2 k-points): 10 to 11 s each on 16 vCPUs (AMD EPYC).", "Our DFT code, r²SCAN DFPT permittivity and Born charges with their ground state, stopped by an error (2 atoms, 6×6×6 k-mesh): 4 s on 16 vCPUs (AMD EPYC).", "Our DFT code, HSE06 DFPT permittivity and Born charges with their ground state (2 atoms, 6×6×6 k-mesh): 3.8 min on 16 vCPUs (AMD EPYC).", "Our DFT code, r²SCAN DFPT Γ-point phonons with their ground state (2 atoms, 6×6×6 k-mesh): 19 s on 4 vCPUs (AMD EPYC).", "pydefect, finite-size charge corrections, 37 runs: 2 to 4 s each on 4 vCPUs, summing to 94 s.", "Its runs, timed or not, include those on the perfect crystal, and any on an element, but not those behind its hull of competing phases."]}}